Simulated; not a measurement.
{"formula": "Ce6SbS12", "space_group": "R-3", "property": "Mössbauer parameters", "of": {"nucleus": "121Sb"}, "method": {"name": "r²SCAN+rVV10", "program": "dft", "known_error": "In our tests its isomer shifts missed 16 measured ones by 0.5 mm/s on average, and its quadrupole couplings missed 83 measured ones of various elements, three of them Sb's, by 10% in the median."}, "notes": ["The parameters are for atoms at rest. Velocities are for the γ ray of 37.13 keV. The coupling is eQVzz, for the ground level's tabulated quadrupole moment Q of −543 mb (Stone, IAEA, INDC(NDS)-0833, 2021).", "The hyperfine field rests on the calculated magnetic order, leaves out its orbital and dipolar parts, and isn't given as a value. At Sb in Pd₂MnSb it was 15% too large (Phys. Rev. C 13, OSTI 7362589).", "The isomer shift is against InSb, from the density at the nucleus by a straight line that is fitted to the measured shifts of 16 sites. In our tests that line put InSb itself at +0.47 mm/s, and not at zero. How well it ranks similar crystals hasn't been tested.", "Spin–orbit coupling is left out, which can move the gradients at and beside Ce and Sb. In our tests it moved some heavy elements' by next to nothing, and Bi's in Bi₂Se₃ by over half.", "The gradients are those of the magnetic state, whose order, uneven filling of the orbitals or slight distortion can give a site a gradient or an asymmetry that the structure's symmetry forbids.", "The remaining notes are on the crystal's structure and ground state.", "r²SCAN leaves the 4f electron of trivalent Ce at the Fermi level, which can make an insulator a metal. A partly filled 4f shell has several states in r²SCAN, and a calculation can end in one that is up to 0.1 eV per atom above the lowest.", "r²SCAN+rVV10 can give a metal moments that are too large, or that the real one lacks, and can choose the wrong order."], "caution": "The crystal's structure or ground state is in some doubt; see the notes after the results.", "structure": {"cell": {"a": 12.15, "c": 11.392}, "sites": [["Ce", "18f", 0.0493, 0.2683, 0.6446], ["Sb", "3a", 0, 0, 0], ["S", "18f", 0.0342, 0.2193, 0.3971], ["S", "18f", 0.0561, 0.2059, 0.887]], "relaxed_in": "r²SCAN+rVV10", "starting_structure": "a calculated one from the Alexandria database"}, "values": {"sites": {"Sb": {"isomer_shift_mm_per_s": -2.81, "quadrupole_coupling_mm_per_s": -0.32, "Vzz_1e21_V_per_m2": 0.72, "asymmetry": 0.06, "Vzz_axis": "along c", "contact_hyperfine_field_T": null}}}, "ground_state": {"method": "r²SCAN+rVV10", "program": "dft", "energy_above_hull_meV_per_atom": 48, "magnetic_order": "antiferromagnetic", "kind_of_order_is_decided_in_this_method": false}, "notes_on_the_results": {"notes": ["At Sb the calculation gives a contact hyperfine field of zero.", "By Löwdin's projections, Sb's valence shell holds 1.64 s and 2.33 p electrons, of which the p orbital along the axis of Vzz holds 0.78 electrons, and the two across it 0.77 each on average. These counts move charge from anions to cations, so they compare only between sites with like neighbours, and to about 0.03 electron. In our tests an imbalance of under 0.2 electron followed the gradient poorly. In a few test crystals an s electron was worth about −19 mm/s of shift, and a p electron +1.", "The remaining notes are on the crystal's structure and ground state.", "The magnetic order is undecided, since the lowest states are too close to rank with confidence."]}, "run_times": {"this_property": ["r²SCAN+rVV10 single point with electric field gradients, with its SCF unconverged (38 atoms, 140 k-points, spin-polarised): 39 min on 16 vCPUs (Intel Xeon).", "r²SCAN+rVV10 single point with electric field gradients (38 atoms, 140 k-points, spin-polarised): 2.8 h on 32 vCPUs (Intel Xeon).", "r²SCAN+rVV10 single point with electric field gradients (38 atoms, 60 k-points, spin-polarised): 20 min on 16 vCPUs (Intel Xeon).", "r²SCAN+rVV10 single point, with its SCF unconverged (38 atoms, 88 k-points, spin-polarised): 19 min on 16 vCPUs (Intel Xeon).", "r²SCAN+rVV10 single point (38 atoms, 88 k-points, spin-polarised): 75 min on 32 vCPUs (Intel Xeon).", "Together these used 150 vCPU-hours."]}}